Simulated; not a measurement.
{"step": "cyclo[C(CHCH2)CH(O)CHCHCHCH]* + O* → cyclo[C(CHCH)CH(O)CHCHCHCH]* + OH*", "face": "Ru(10-15)", "about": "Part of a network of reactions for the thermal atomic layer deposition of Ru on itself. The slab was cut from the crystal at rev-vdW-DF2's lattice (a = 2.711, c = 4.276 Å), and is 7.2 Å thick, with its lowest 50% of atoms held. It has narrow (0001) terraces, between steps of both close-packed sorts. In rev-vdW-DF2's tests of this slab with Cl, CO and an adatom, a finer k-mesh than the energies' moved an energy of adsorption by up to 0.01 eV (0.6%), a wider cell (where the site was the same) by 0.01 eV (0.6%), and more held layers by 0.13 eV (7.0%), where the percentages are of those energies' mean size.", "method": "Plane-wave PAW DFT in our DFT code. rev-vdW-DF2 made the structures and vibrations, from starts that learned potentials proposed, and r²SCAN+rVV10, optB88-vdW and RPBE are single points on those structures. optB88-vdW is close kin to rev-vdW-DF2, so their agreement shows little, and RPBE has no dispersion, so it binds large fragments too weakly. A star marks what is adsorbed. Each fragment is alone in its cell on a clean face, where a film that grows is crowded and rough. Energies are electronic, with no zero-point energy unless they say so. The slab is Ru100, with its lowest 50 atoms held, in a cell of 1.69 nm² by 25 Å, with a dipole correction. Its k-mesh is 2×2 shifted for structures and 2×2 shifted for energies, which are extrapolated from a Gaussian smearing of 0.2 eV. Each energy had a search for lower electronic states. rev-vdW-DF2's also tested for a magnet, and the other methods have spin only where it found one. Wavenumbers are with the slab held still, so by the reduced mass the stretch of a bond to one of its atoms is too low, by up to about half where that atom is much the lighter. Reactants and products are each at their lowest found, and apart, from runs that aren't among those timed here. Atoms count as bonded within 1.22 times the sum of their covalent radii plus 0.1 Å, and hollows of different stacking aren't told apart.", "search": "The learned potential PET-MAD began 18 scans and 40 guesses with the bonds half made, and refined the lowest, which it also tried at 24 other places. Another learned potential climbed from 32 copies of the lowest tops. DFT tried 4 of the lowest paths, and a lower one may exist. Moves between sites and conformers are taken to be faster than the step. One calculator jumped between all these structures, which is the likely cause of any warning on its trajectory's energy.", "known_errors": ["Against 15 barriers of small molecules on Ru, Rh, Ir and NiAl, derived from measurements (three are those of functionals that match molecular beams, one of them RPBE), the mean absolute error was 0.41 eV (46% of the mean size) in rev-vdW-DF2, 0.50 (55%) in r²SCAN+rVV10, 0.35 (39%) in optB88-vdW and 0.16 (18%) in RPBE. On average rev-vdW-DF2 put the 7 from the gas 0.56 eV (77%) too low, the 5 splittings on the surface 0.29 eV (31%) too low and the 3 recombinations 0.28 eV (22%) too high. In rev-vdW-DF2, 29 differences between them of over 0.2 eV (0.87 on average) were 58% off, and 86% had the right sign. So rev-vdW-DF2 missed our pass mark (0.2 eV and 25%, with differences under 50% off and 85% right in sign). RPBE met it. Trends between faces are barely tested. No measured case had a halogen, a precursor or a large ligand, or was on Mo or a silicide.", "A random 162 steps were searched again on PET-MAD alone, about three times as hard and from another seed. In rev-vdW-DF2 its top was over 0.1 eV lower (about 14% of a typical barrier) in 24, and that much higher in 11. Only 10 of the lower ones were converged saddles that lead to the products, and those were at most 0.5 eV lower.", "As a test of the program alone, VASP made r²SCAN+rVV10 single points on the same structures for 1099 steps of smaller fragments without spin. Its barriers differed from our DFT code's by a mean 0.004 eV (0.6% of their mean size), and by at most 0.03."], "outcome": "The top is a saddle that was converged on DFT's forces, with a negative curvature along its mode. DFT relaxations from its two sides gave the structures before and after it. Those could stop at 0.05 eV/Å, so either may be a shelf and no true minimum.", "top_above_the_reactants_eV": {"rev-vdW-DF2": 1.65, "r²SCAN+rVV10": 1.76, "optB88-vdW": 1.85, "RPBE": 2.08, "range": "0.43 eV, 23% of their mean size (0.20 eV without RPBE)"}, "reaction_energy_eV": {"rev-vdW-DF2": 0.28, "r²SCAN+rVV10": 0.25, "optB88-vdW": 0.54, "RPBE": 0.68, "range": "0.43 eV, 98% of their mean size (0.29 eV without RPBE)", "signs": "agree"}, "rates": {"about": "By transition-state theory, at kT/h over the highest in free energy of the top and the two sides, with no tunnelling, diffusion or count of equivalent paths. Where two fragments meet, a constant is per site, and is to be multiplied by both coverages. The adsorbate's atoms vibrate harmonically on a rigid slab, with imaginary modes and those under 50 cm⁻¹ raised to that, which understates the entropy of what is loosely bound.", "°C": [200, 300, 400], "forward": {"rev-vdW-DF2_zero_point_change_to_the_top_eV": -0.24, "rev-vdW-DF2_prefactor_over_the_top_at_300_°C_per_s": "2.5e+12", "log10_rate_constant_per_s": {"rev-vdW-DF2": [-2.8, -0.1, 1.8], "r²SCAN+rVV10": [-3.9, -1.0, 1.0], "optB88-vdW": [-4.8, -1.8, 0.4], "RPBE": [-7.3, -3.8, -1.4], "range": [4.5, 3.7, 3.2], "range_without_RPBE": [2.0, 1.7, 1.4]}}, "backward": {"rev-vdW-DF2_zero_point_change_to_the_top_eV": -0.08, "rev-vdW-DF2_prefactor_over_the_top_at_300_°C_per_s": "3.2e+12", "log10_rate_constant_per_s": {"rev-vdW-DF2": [-1.4, 1.1, 2.8], "r²SCAN+rVV10": [-2.8, -0.1, 1.7], "optB88-vdW": [-0.6, 1.7, 3.3], "RPBE": [-1.6, 0.9, 2.6], "range": [2.2, 1.8, 1.6], "range_without_RPBE": [2.2, 1.8, 1.6]}}}, "in_rev-vdW-DF2": {"apart": {"cyclo[C(CHCH2)CH(O)CHCHCHCH]*": "C to 1 Ru (×7); O to 1 Ru", "O*": "O to 2 Ru", "cyclo[C(CHCH)CH(O)CHCHCHCH]*": "C to 4 Ru; H to 2 Ru; C to 1 Ru (×5); C to 2 Ru; O to 1 Ru", "OH*": "O to 2 Ru"}, "along_the_path": {"before": {"eV_against_the_top_on_the_structures_mesh": -1.32, "parting_C1–H2_Å": 1.09, "forming_H2–O18_Å": 2.97, "bonded": "C to 1 Ru (×7); O to 1 Ru; O to 2 Ru"}, "top": {"eV_against_the_top_on_the_structures_mesh": 0.0, "parting_C1–H2_Å": 1.4, "forming_H2–O18_Å": 1.23, "bonded": "C to 3 Ru; C to 1 Ru (×5); C to 2 Ru; O to 1 Ru; O to 2 Ru"}, "after": {"eV_against_the_top_on_the_structures_mesh": -0.61, "parting_C1–H2_Å": 2.78, "forming_H2–O18_Å": 0.98, "bonded": "C to 3 Ru; C to 1 Ru (×5); C to 2 Ru; O to 1 Ru; O to 2 Ru"}}, "at_the_top": {"bonds_to_the_slab_Å": {"C1–Ru(s)": [2.24, 2.32, 2.42], "C4–Ru(s)": [2.18], "C6–Ru(s)": [2.24], "C7–Ru(s)": [2.24], "C9–Ru(s)": [2.52], "C11–Ru(s)": [2.4, 2.42], "C13–Ru(s)": [2.09], "O17–Ru(s)": [1.96], "O18–Ru(s)": [2.02, 2.02]}, "own_bonds_Å": {"C1–H2": 1.4, "C1–C4": 1.45, "C4–C6": 1.43, "C6–C7": 1.48, "C7–C9": 1.43, "C9–C11": 1.44, "C11–C13": 1.45, "C6–C15": 1.53, "C13–C15": 1.52, "C15–O17": 1.42, "H2–O18": 1.23}, "bader_charge_e": -1.78, "bader_charges_e": {"C1": -0.44, "C4": -0.11, "C6": -0.09, "C7": -0.12, "C9": -0.11, "C11": -0.16, "C13": -0.14, "C15": 0.56, "O17": -0.96, "O18": -0.93}, "work_function_eV": {"clean": 4.87, "with_it": 4.65}, "d_band_centre_of_the_bonded_atoms_when_clean_eV": -1.43, "largest_move_of_a_slab_atom_Å": 0.22, "wavenumbers_cm-1": "1478i 94 121 149 212 242 267 314 327 362 387 412 443 458 486 497 508 527 543 574 604 690 737 747 775 789 827 861 908 925 957 983 1027 1049 1080 1095 1112 1160 1204 1247 1261 1277 1290 1327 1365 1382 1397 2590 2799 2814 2986 3021 3025 3084", "structure_Å": "C1 0.00 0.00 0.64; H2 1.37 0.01 0.94; H3 -0.29 -0.97 1.16; C4 -0.71 1.18 1.08; H5 -0.11 2.11 1.00; C6 -2.08 1.38 1.46; C7 -2.52 2.80 1.43; H8 -1.74 3.56 1.56; C9 -3.86 3.15 1.76; H10 -4.07 4.17 2.09; C11 -4.84 2.11 1.97; H12 -5.81 2.37 2.41; C13 -4.40 0.73 2.04; H14 -5.09 0.02 2.50; C15 -2.93 0.38 2.24; H16 -2.64 0.46 3.32; O17 -2.73 -0.97 1.88; O18 2.56 0.14 1.18; Ru(s) 0.67 0.50 -1.44; Ru(s) -1.91 0.70 -0.67; Ru(s) -0.66 -1.75 -0.73; Ru(s) -3.23 3.05 -0.68; Ru(s) -5.75 3.23 0.03; Ru(s) -4.64 0.80 -0.03; Ru(s) -3.17 -1.53 0.06; Ru(s) 2.76 1.67 -0.12; Ru(s) 3.90 -0.71 -0.07"}}, "notes": ["Whatever has over nine atoms other than H is in a wider cell than the rest. Each energy is taken against its own cell's clean slab."], "run_times": ["a search for a fragment's poses with the learned potential PET-MAD (117 atoms): 1,109 s on 16 vCPUs (AMD EPYC).", "a search for a step's saddles with the learned potential PET-MAD (118 atoms): 1,933 s on 16 vCPUs (Intel Xeon).", "rev-vdW-DF2 search for a saddle and its ends in our DFT code, with the learned potential PET-MAD choosing the steps, 2 runs (118 atoms): 2,924 to 3,117 s each on 16 vCPUs (Intel Xeon).", "rev-vdW-DF2 relaxation of a slab in our DFT code (100 atoms): 60 s on 16 vCPUs (AMD EPYC).", "rev-vdW-DF2 single point on a slab in our DFT code, with a search for lower electronic states, 3 runs (100 to 118 atoms): 44 to 722 s each on 16 vCPUs (AMD EPYC).", "r²SCAN+rVV10 single point on a slab in our DFT code, with a search for lower electronic states, 2 runs (100 to 118 atoms): 226 to 416 s each on 16 vCPUs (AMD EPYC).", "optB88-vdW single point on a slab in our DFT code, with a search for lower electronic states, 2 runs (100 to 118 atoms): 54 to 74 s each on 16 vCPUs (AMD EPYC).", "RPBE single point on a slab in our DFT code, with a search for lower electronic states, 2 runs (100 to 118 atoms): 59 to 67 s each on 16 vCPUs (AMD EPYC, Intel Xeon).", "searches for saddles and their ends with a learned potential, and not DFT (118 atoms): 21 s on one shared H100.", "rev-vdW-DF2 force constants of an adsorbate by finite differences in our DFT code, 3 runs (118 atoms): 1,247 to 2,666 s each on 16 vCPUs (AMD EPYC, Intel Xeon)."]}